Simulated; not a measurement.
{"formula": "K4PaPu3O12", "space_group": "I4/mmm", "property": "relaxed structure and formation energy", "method": {"name": "r²SCAN", "program": "dft", "known_error": "On compounds of Pa to Cm in our tests, with or without rVV10, it missed over 50 measured formation enthalpies by 0.07 to 0.08 eV per atom and 147 volumes by 2.2% on average."}, "notes": ["A learned potential took the relaxation's first steps, and DFT finished it. No distortion of lower symmetry was looked for, except any that an order of spins or orbitals brings, so the crystal may be unstable against one.", "The values with spin–orbit coupling rest on a further run, with no atom moved and the spins started along c. All the others leave it out. With Pa to Cm we haven't tested the coupling's effect on the formation energy against measurement, and it can differ much between functionals and between programs.", "The hull is built from a list of measured and predicted phases of these elements, in the same method. Most of those were relaxed by a learned potential and then loosely by DFT, which in a few left the potential's cell as it was.", "In our tests the cohesive energies of Th to Cm missed by up to 1 eV per atom.", "The density takes Pu's mass number as 244.", "A label such as Pu1 counts that element's sites, in the structure's order.", "The formation energy is relative to bcc K, tetragonal Pa, distorted δ-Pu (not its usual form, antiferromagnetic in r²SCAN, unlike the real metal) and O₂ molecules.", "Our list of phases has no other structure of this formula, so none was compared.", "Few compounds of Pa have been made, so a missing competing phase is likelier than usual.", "A partly filled 5f shell has several states in r²SCAN, and a calculation can end in one that is up to 0.1 eV per atom above the lowest, with another gap and another ranking of the magnetic orders. An order of the 5f electrons can distort a crystal far more here than it really does: in our tests it strained a cubic one by 3.5%.", "The moments on plutonium are the spins alone, without the orbital moment, which opposes the spin and is usually as large or larger. The real moments on plutonium, and their order, may be quite different, or they may vanish.", "Protactinium and plutonium have no stable isotopes, so this crystal is radioactive.", "Its two gaps alone don't show whether spin–orbit coupling has inverted the bands.", "With spin–orbit coupling a gap in r²SCAN is usually too narrow, unless the bands are inverted, so it needn't be nearer the real one than the gap without.", "r²SCAN can choose the wrong magnetic order, or give one to a crystal that really has none."], "caution": "Some of these results are doubtful; see the notes after them.", "values": {"formation_energy_eV_per_atom": -2.907, "energy_above_hull_meV_per_atom": 40, "cohesive_energy_eV_per_atom": 5.59, "band_gap_eV": 0.57, "density_g_per_cm3": 6.89, "volume_Å3_per_atom": 15.81, "magnetic_order": "ferrimagnetic", "kind_of_order_is_decided_in_this_method": false, "net_moment_μB_per_formula_unit": 3.0, "formation_energy_with_spin_orbit_eV_per_atom": -2.959, "band_gap_with_spin_orbit_eV": 0.32, "dimensions_of_bonding": 3, "is_polar": false, "nearest_neighbours_Å": {"Pa–O": 2.03, "Pu–O": 2.05, "K–O": 3.03}, "neighbours": {"K": "12 O (2 at 3.03 and 10 at 3.04 Å) [KO₁₂ cuboctahedron]", "Pa": "6 O (2 at 2.03 and 4 at 2.24 Å) [PaO₆ octahedron, uneven bonds]", "Pu1 and Pu2": "6 O at 2.05 to 2.27 Å [PuO₆ octahedron]", "O1 and O4": "2 Pu at 2.07 to 2.22 Å (180° apart) and 4 K at 3.03 to 3.04 Å", "O2 and O3": "1 Pa at 2.03 to 2.24 Å, 1 Pu at 2.05 to 2.27 Å and 4 K at 3.04 Å"}, "shortest_distances_of_other_pairs_Å": {"K–Pa": 3.72, "K–Pu": 3.72}, "lowest_mixture_of_other_formulas": [{"formula": "K2PuO4", "space_group": "I4/mmm", "share_of_atoms": 0.525, "formation_energy_eV_per_atom": -2.475, "structure_is_from": "the Materials Project"}, {"formula": "KPaO3", "space_group": "Pm-3m", "share_of_atoms": 0.25, "formation_energy_eV_per_atom": -3.368, "structure_is_from": "the Materials Project"}, {"formula": "PuO2", "space_group": "Fm-3m", "share_of_atoms": 0.225, "formation_energy_eV_per_atom": -3.581, "structure_is_from": "the Materials Project"}], "energy_above_that_mixture_meV_per_atom": 40}, "structure": {"cell": {"a": 8.578, "c": 8.596}, "sites": [["K", "8f", 0.25, 0.25, 0.25], ["Pa", "2a", 0, 0, 0], ["Pu", "2b", 0, 0, 0.5], ["Pu", "4c", 0, 0.5, 0], ["O", "4d", 0, 0.5, 0.25], ["O", "4e", 0, 0, 0.2359], ["O", "8i", 0.2612, 0, 0], ["O", "8j", 0.2589, 0.5, 0]], "relaxed_in": "r²SCAN", "before_relaxation": {"source": "a calculated one from the Alexandria database", "space_group": "Im-3m", "cell": {"a": 8.616}, "sites": [["K", "8c", 0.25, 0.25, 0.25], ["Pa", "2a", 0, 0, 0], ["Pu", "6b", 0, 0.5, 0.5], ["O", "12d", 0.25, 0, 0.5], ["O", "12e", 0.2521, 0, 0]]}}, "notes_on_the_results": {"notes": ["The crystal's relaxation began in space group Im-3m with 20 atoms in the primitive cell, and didn't keep that symmetry.", "Through its 6 O, Pa shares corners with 6 Pu. Through its 6 O, each Pu shares corners with 2 Pa and 4 Pu (Pu–O–Pu 180°). That count leaves out K.", "The magnetic order is undecided, since most of the net moment is that of Pu spins, alone or in chains or layers, on which the other spins' couplings largely cancel, and no order was obtained that differs only in that these alternate.", "Whether the band gap is direct is left open, since the calculated cell is nearly 4 copies of a smaller one, whose bands it folds together. r²SCAN puts the filled 5f levels of plutonium too high and the empty ones too low, so the real gap may be much wider than r²SCAN's, as it was by 1.5 to 2 eV in our tests of three dioxides."]}, "run_times": {"relaxation_and_ground_state": ["The learned potential PET-OMat, first guess at the structure, which DFT may not use (20 atoms): 7 s on 4 vCPUs (AMD EPYC).", "r²SCAN single point, 6 runs (20 atoms): from 13 s (4×4×4 k-mesh, light settings) to 92 s (4×4×4 k-mesh, spin-polarised, light settings) on 4 vCPUs (Intel Xeon), summing to 5.8 min.", "r²SCAN single point, 8 runs (spin-polarised): from 24 s (20 atoms, 6×6×6 k-mesh) to 2.5 min (40 atoms, 32 k-points, light settings) on 16 vCPUs (Intel Xeon), summing to 8.5 min.", "r²SCAN relaxation, 5 runs (20 atoms, spin-polarised): from 51 s (5×5×5 k-mesh, 2 steps) to 3.5 min (5×5×5 k-mesh, 10 steps) on 16 vCPUs (Intel Xeon), summing to 9.1 min.", "r²SCAN single point with band energies, 3 runs (20 atoms, spin-polarised): from 18 s (5×5×5 k-mesh, bands at 24 k-points) to 52 s (5×5×5 k-mesh, bands at 61 k-points) on 16 vCPUs, summing to 98 s.", "r²SCAN+SOC single point with band energies, 2 runs (20 atoms, 32 k-points): 98 s (bands at 14 k-points) and 8.7 min (with a search for the band edges over many further k-points) on 16 vCPUs.", "Together these used 8.3 vCPU-hours."]}}